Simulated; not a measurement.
{"formula": "Sr3Mg3Al8", "space_group": "Immm", "property": "Bader charges", "method": {"name": "r²SCAN, with Bader's analysis of the density", "program": "our DFT code", "known_error": "In our tests on over 100 crystals, our DFT code's and VASP's mean charges of an element differed by 0.01 e in the median, and by about 0.3 e at most, in perchlorates, where our DFT code's match a calculation with all the electrons."}, "notes": ["Sites are numbered by element in the order of the structure's list, and are given only where an element's atoms differ by 0.05 e or more.", "A Bader charge is not an oxidation state: in a salt it's usually smaller, and in an alloy it also counts how the atoms share the space.", "Our own script averages the atoms' charges, and gives any maximum of the density on a bond between two like atoms of a non-metal or metalloid to those atoms.", "Electrons between the atoms, as in an electride, count as an atom's unless the density has a maximum there."], "structure": {"cell": {"a": 4.572, "b": 10.333, "c": 13.947}, "sites": [["Sr", "2a", 0, 0, 0], ["Sr", "4i", 0, 0, 0.3023], ["Mg", "2d", 0.5, 0, 0.5], ["Mg", "4h", 0, 0.2036, 0.5], ["Al", "8l", 0, 0.2706, 0.1524], ["Al", "8l", 0, 0.3686, 0.3375]], "relaxed_in": "r²SCAN", "starting_structure": "a calculated one from the Alexandria database"}, "values": {"mean_charges_e": {"Sr": 1.27, "Mg": 0.97, "Al": -0.84}, "charges_of_unlike_sites_e": {"Sr1": 1.33, "Sr2": 1.25, "Mg1": 0.83, "Mg2": 1.05, "Al1": -0.9, "Al2": -0.78}, "mean_basin_volumes_Å3": {"Sr": 19.9, "Mg": 13.2, "Al": 28.8}}, "ground_state": {"method": "r²SCAN", "program": "our DFT code", "energy_above_hull_meV_per_atom": 12, "magnetic_order": "none"}, "run_times": {"this_property": ["Our DFT code, r²SCAN single point with Bader charges (14 atoms, 288 k-points): 12 s on 16 vCPUs (AMD EPYC)."]}}